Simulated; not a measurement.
{"formula": "K6OBr4", "space_group": "R-3c", "property": "band gap", "method": {"name": "HSE06, without phonons or spin–orbit coupling, but for the values that name the coupling", "program": "dft", "known_error": "In our tests on 150 semiconductors to which it gave 1 to 4 eV, HSE06 missed the measured gap by 0.3 eV on average, and was up to about 1 eV too narrow in ionic ones."}, "values": {"band_gap_eV": 3.04, "gap_type": "direct", "valence_top_at": "Γ", "conduction_bottom_at": "Γ", "least_direct_gap_eV": 3.04, "band_gap_with_spin_orbit_eV": 3.04}, "structure": {"cell": {"a": 12.333, "c": 15.698}, "sites": [["K", "36f", 0.0236, 0.1795, 0.4045], ["O", "6b", 0, 0, 0], ["Br", "6a", 0, 0, 0.25], ["Br", "18e", 0.3674, 0, 0.25]], "relaxed_in": "r²SCAN+rVV10", "starting_structure": "a calculated one from the Alexandria database"}, "ground_state": {"method": "r²SCAN+rVV10", "program": "dft", "energy_above_hull_meV_per_atom": 0, "band_gap_eV": 2.16, "magnetic_order": "none"}, "notes_on_the_results": {"notes": ["Spin–orbit coupling doesn't change the gap in r²SCAN on this structure, and so is taken not to change HSE06's."]}, "run_times": {"this_property": ["HSE06 single point with band energies (22 atoms, 3×3×3 k-mesh, bands at 3 k-points): 39 s on 32 vCPUs (Intel Xeon).", "r²SCAN single point, 2 runs (22 atoms): 23 s (3×3×3 k-mesh) and 35 s (54 k-points) on 4 vCPUs (Intel Xeon).", "r²SCAN single point with band energies (22 atoms, 3×3×3 k-mesh, bands at 27 k-points): 22 s on 16 vCPUs (Intel Xeon).", "r²SCAN single point with band energies (22 atoms, 3×3×3 k-mesh, bands at 3 k-points): 24 s on 4 vCPUs (Intel Xeon).", "r²SCAN+SOC single point with band energies (22 atoms, 3×3×3 k-mesh, with a search for the band edges over many further k-points): 15 s on 16 vCPUs (AMD EPYC).", "Together these used 36 vCPU-minutes.", "Of these, the runs added for a study of the band edges with spin–orbit coupling (methods run: r²SCAN, r²SCAN+SOC) used 15 vCPU-minutes.", "A calculation may also rest on runs that weren't added for it."]}}